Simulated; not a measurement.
{"formula": "Y2Pd6Sn", "space_group": "P-3m1", "property": "Mössbauer parameters", "of": {"nucleus": "119Sn"}, "method": {"name": "r²SCAN", "program": "dft", "known_error": "In our tests its isomer shifts missed 27 measured ones by 0.12 mm/s on average, and its splittings were typically a quarter off, and too large for tin(II)."}, "notes": ["The parameters are for atoms at rest. Velocities are for the γ ray of 23.87 keV. The splitting has the sign of eQVzz, for the excited level's tabulated quadrupole moment Q of −132 mb (Stone, IAEA, INDC(NDS)-0833, 2021).", "The isomer shift is against CaSnO₃ or SnO₂, from the density at the nucleus by a straight line that is fitted to the measured shifts of 27 sites. How well it ranks similar crystals hasn't been tested.", "Spin–orbit coupling is left out, which can move the gradients at and beside Sn. In our tests it moved some heavy elements' by next to nothing, and Bi's in Bi₂Se₃ by over half."], "values": {"sites": {"Sn": {"isomer_shift_mm_per_s": 1.58, "quadrupole_splitting_mm_per_s": 1.08, "Vzz_1e21_V_per_m2": -13.0, "asymmetry": 0, "Vzz_axis": "along c"}}}, "structure": {"cell": {"a": 5.701, "c": 5.993}, "sites": [["Y", "2d", "1/3", "2/3", 0.1817], ["Pd", "6i", 0.1756, 0.8244, 0.6795], ["Sn", "1a", 0, 0, 0]], "relaxed_in": "r²SCAN", "starting_structure": "a guess, made by putting other elements into a known structure and scaling its cell"}, "ground_state": {"method": "r²SCAN", "program": "dft", "energy_above_hull_meV_per_atom": 77, "magnetic_order": "none"}, "notes_on_the_results": {"notes": ["By Löwdin's projections, Sn's valence shell holds 1.32 s and 2.83 p electrons, of which the p orbital along the axis of Vzz holds 0.99 electrons, and the two across it 0.92 each on average. These counts move charge from anions to cations, so they compare only between sites with like neighbours, and to about 0.03 electron. In our tests an imbalance of under 0.2 electron followed the gradient poorly. In a few test crystals an s electron was worth about +3.6 mm/s of shift, and a p electron −0.4."]}, "run_times": {"this_property": ["r²SCAN single point with electric field gradients, 2 runs (9 atoms): 13 s (1,152 k-points) and 18 s (3,087 k-points) on 16 vCPUs (AMD EPYC).", "r²SCAN single point (9 atoms, 675 k-points): 19 s on 4 vCPUs (AMD EPYC).", "Together these used 9.5 vCPU-minutes."]}}